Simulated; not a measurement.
{"formula": "Zn3Se2S", "space_group": "Cc", "property": "point defect", "of": {"defect": "Zn vacancy", "site": ["Zn", "4a", 0.0186, 0.4165, 0.0135]}, "method": {"name": "r²SCAN supercell at one k-point, searched from several starting structures in PBEsol, corrected for its size, and set against HSE06's band edges", "program": "VASP 6.6.1, with our DFT code for the band edges and the permittivity, and pydefect 0.10.1 for the correction", "known_error": "This sort of defect wasn't checked systematically, but donors' levels deeper than 0.1 eV were 0.4 eV from measured ones on average, and anion vacancies' 0.6 eV, and localised holes were up to 0.8 eV too deep; formation energies were 0.5 eV off for Schottky and Frenkel pairs, nearly all in halides, and a like calculation of neutral oxygen vacancies was 0.8 eV off."}, "notes": ["Charges from +4 to −2 were calculated, in a supercell of 48 atoms whose images lie 10.4 Å apart. There, at one mean-value k-point, away from Γ, VASP relaxed 39 defect structures with PBEsol, and then, with r²SCAN, the best at each charge that the defect held. A relaxation stops, often at its first step in the second functional, once it is predicted to gain under 4 meV more in the first or 8 meV in the second, and that gain is counted. One that runs out of steps may have up to 50 meV left. The size correction (after Kumagai and Oba) uses a static permittivity of 9.2. Of three sites it is on the one that is lowest at a charge of −2, by 0.02 and 0.03 eV in PBEsol. Its other charges were started only there, and on another site its levels may differ.", "At a charge of 0 or above, the vacancy's holes can bond the anions around it in many ways. So further starting structures brought those anions together, or moved one towards the empty site. The most promising new structures, if any, were also relaxed in r²SCAN, and count where it finds them clearly lower. A still lower one isn't ruled out.", "The remaining notes are on the crystal's structure and ground state.", "The gap in r²SCAN is typically 20 to 30% too narrow, by our tests."], "caution": "Some of these results are doubtful; see the notes after them.", "structure": {"cell": {"a": 6.825, "b": 11.823, "c": 6.822, "beta": 109.44}, "sites": [["Zn", "4a", 0, 0.0775, 0], ["Zn", "4a", 0.0034, 0.2432, 0.513], ["Zn", "4a", 0.0186, 0.4165, 0.0135], ["Se", "4a", 0.3817, 0.084, 0.1335], ["Se", "4a", 0.3826, 0.2521, 0.6334], ["S", "4a", 0.3823, 0.4187, 0.1342]], "relaxed_in": "r²SCAN", "starting_structure": "a calculated one from the Alexandria database"}, "values": {"host_band_gap_eV": 2.67, "stable_charges": [2, -1, -2], "transition_levels": [{"charges": "+2/-1", "above_valence_band_eV": null, "below_conduction_band_eV": null}, {"charges": "-1/-2", "above_valence_band_eV": 1.15, "below_conduction_band_eV": 1.52, "kind": "hole localised at the defect"}], "formation_energy_with_fermi_level_at_valence_band_top_eV": {"+2": 1.78, "+1": 3.02, "0": 2.44, "-1": 2.61, "-2": 3.77}, "formation_energy_with_fermi_level_in_mid_gap_eV": 1.09, "growth_for_these_energies": {"favours_the_defect": "most", "chemical_potentials_from_elements_at_0_K_eV": {"Zn": -1.7}, "in_equilibrium_with": ["the phases into which the crystal would decompose, in its place", "elemental Se", "solid ZnSe from the Materials Project"]}, "opposite_growth": {"chemical_potentials_from_elements_at_0_K_eV": {"Zn": 0.0}, "in_equilibrium_with": ["the phases into which the crystal would decompose, in its place", "elemental Zn"], "adds_to_formation_energy_eV": 1.7}, "unpaired_electrons": {"+2": 0, "-1": 1, "-2": 0}}, "ground_state": {"method": "r²SCAN", "program": "our DFT code", "energy_above_hull_meV_per_atom": 5, "magnetic_order": "none"}, "notes_on_the_results": {"notes": ["Aligned by the mean electrostatic potential, HSE06's valence-band top lies 0.36 eV below r²SCAN's, and its conduction-band bottom 0.21 eV above r²SCAN's, whose gap is 2.10 eV with the supercell's settings. Unless it is said below, a deep level stays put while those edges move, so its depth changes by that edge's shift.", "The level (+2/−1) isn't settled, since if the localised hole comes out too deep, it comes out too near the valence band. The crossing (+2/−2) doesn't depend on that, and lies 0.50 eV above the valence-band top. At the level (−1/−2) the hole is localised on a single Se (one with 3 Zn neighbours). Its energy is taken from the orbital that it empties, in the distorted cell with that orbital filled, since r²SCAN would spread it out, and moves with the valence-band top from r²SCAN to HSE06. In our tests holes that spread this far over their neighbours came out 0.2 to 0.3 eV too deep in a cell of the usual size.", "At a charge of −2, its nearest S (at first 2.34 Å away) moves by under 0.05 Å on average, and its 3 nearest Se (at first 2.45 Å away) move about 0.1 Å inwards. At a charge of +2, one Se atom nearby moves 2.9 Å, into the empty site, and then has 2 Se at 2.53 Å and 1 S at 2.52 Å. At a charge of −1 the defect has the localised hole. 52% of its orbital is on one Se. The Se's 3 bonds to Zn, of 2.39 Å, lengthen by 0.07 Å. The Se moves 0.21 Å relative to those neighbours.", "At a charge of 0 it or the atoms near it can rearrange, but the best such structure that was found misses being stable by 0.11 eV where it comes nearest: its nearest S (at first 2.34 Å away) moves about 0.05 Å inwards, and its 3 nearest Se (at first 2.45 Å away) move by 0.1 to 0.6 Å inwards, and two Se have formed a bond of 2.46 Å.", "These energies put the crystal 5 meV per atom above its competing phases of other formulas, which is within the functional's error, so it is taken as level with them, which narrows the chemical potentials' range or fixes them.", "The following capture's numbers are only for information, and aren't settled, since the carrier is loosely trapped, and in GaN such a one's emission came out 0.8 eV too low. At a charge of −1 the defect can capture an electron from the conduction-band bottom, which frees 1.52 eV. The atoms then move, by 3.1 amu^½ Å in mass-weighted distance, and give 0.33 eV to phonons, so the emission peaks at 1.19 eV. Of that relaxation, 0.10 eV is the correction for the cell's size, mostly for the ions' polarisation beyond it. The motion and its forces are only those within the cell. By the forces that set off that motion, the phonons' mean energy is 20 meV, and so the Huang–Rhys factor is 16. That makes the band 0.19 eV wide at half its height in the cold, and 0.31 eV at 300 K. The two states' parabolas cross 1.1 eV up, which is the classical barrier to capture without light. Any error in HSE06's gap passes into these energies.", "These numbers aren't settled, and are only for information. Counted from the valence-band top, the runs put the level (+2/−1) at 0.28 eV.", "With the Fermi level less than 0.79 eV below the conduction-band bottom its energy is below zero, so it would form until it had pushed the Fermi level back.", "At a charge of +2 it has in effect become Se on Zn's site beside a vacancy of Se. No barrier to that change was calculated, so a plain vacancy may persist, with other levels. Only the nearest neighbours are listed, so longer bonds may be left out. HSE06 often makes so wide a gap too narrow, by a few tenths of an eV or, in the widest, by over 2 eV, so levels may lie further from one edge or both than is given, and one just inside the true gap may be missed. The edges' error also passes into the formation energies of charged states, and of those with a shallow or localised carrier."]}, "run_times": {"this_property": ["Our DFT code, r²SCAN single point (12 atoms, 36 k-points): 8 s on 4 vCPUs (AMD EPYC 9R45).", "Our DFT code, HSE06 single point with band energies (12 atoms, 36 k-points, bands at 1 k-point): 87 s on 16 vCPUs (AMD EPYC).", "Our DFT code, r²SCAN single point with band energies (12 atoms, 80 k-points, bands at 4 k-points): 19 s on 4 vCPUs (Intel Xeon).", "Our DFT code, r²SCAN DFPT Γ-point phonons, permittivity and Born charges with their ground state (12 atoms, 4×4×4 k-mesh, 6×6×6 k-mesh for the density and further k-points of its own for the field's response): 2.6 min on 16 vCPUs (AMD EPYC).", "pydefect, finite-size charge corrections, 41 runs: 2 to 5 s each on 4 vCPUs (AMD EPYC), summing to 1.8 min.", "Its runs, timed or not, include those on the perfect crystal, and any on an element, but not those behind its hull of competing phases."]}}